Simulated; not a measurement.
{"material": "IrGa on AlSb(001)", "family": "metallic compounds on III–V and II–VI semiconductors", "design": {"semiconductor": "AlSb", "face": "(001)", "contact": "IrGa"}, "name": "IrGa on AlSb(001)", "semiconductor": "AlSb", "semiconductor_face": "(001)", "contact": "IrGa", "contact_structure": "relaxed from COD 1523837", "contact_space_group": "Pm-3m", "spin": "none, so any magnetic order is left out", "terminating_element": null, "segregated_element": null, "method": "Periodic cells of alternating semiconductor and contact, each with two interfaces and its own orientation of the contact, which takes the strain. The learned potential PET-MAD chose each cell's endings and arrangement. Our DFT code then relaxed all but the semiconductor's middle in r²SCAN (PAW, 480 eV). A barrier joins r²SCAN's Fermi level to the bulk's HSE06 band edges through the electrostatic potential in that middle, with spin–orbit coupling in the valence edge. It and the interface energy are means of the cell's two interfaces. The interface energy is against the bulk semiconductor and the strained contact, whose strain energy is the learned potential's, at the chemical potentials given, which are in the middle of any range that is left free, and against the pure element for any added atoms. That with no reservoir has each cell at the potentials that favour it least, of those that the two crystals allow. A relaxation has settled once its forces are under 0.12 eV/Å and the next step promises under 0.03 eV, or once they are under 0.35 eV/Å and two steps have gained under 0.03 eV.", "check_against_measurements": {"summary": "This method failed its comparison with measurements on such contacts. Against 47 published barriers of cleanly laid contacts on III–V crystals, nearly all pure metals and two on an antimony-covered face, it was 0.30 eV off (root mean square), and 0.19 eV too low on average. The difference between two contacts on one crystal was 0.22 eV off, which is worse than the 0.17 eV of predicting none, though the difference between two semiconductors under one metal did beat that. These compounds, the ordered alloys and interface energies are unchecked. So these values are this method's, and aren't known to be a real contact's.", "properties": {}}, "notes": ["every interface is clean and at 0 K; the search lets the outer 3 to 4 Å of each crystal mix, which for a reactive metal can take up most or all of the contact, as that may be only 11 Å thick", "the search is short and can miss the lowest arrangement, and the barriers have no image lowering or band bending", "the k-mesh is shifted to leave out the zone's centre, so states at a band's very edge aren't sampled; a negative barrier means that the Fermi level lies in the band, and its size is rough", "VASP supplied the band edges' small steps from the k-mesh to the true extrema, and the spin–orbit shift"], "caution": "Some of these results are doubtful; see the notes after them.", "electron_barrier_eV": 1.09, "hole_barrier_eV": 0.48, "hse06_band_gap_eV": 1.57, "interface_energy_J_per_m2": 0.23, "interface_energy_with_no_reservoir_J_per_m2": 0.48, "values_are": "means over the cells", "cells_without_a_result": 0, "barrier_standard_error_eV": 0.11, "barrier_standard_error_is": "from the difference between a cell's two interfaces", "chemical_potentials_against_the_elements_eV": {"Al": -0.27, "Sb": -0.27, "Ir": -0.43, "Ga": -0.43}, "cells": [{"contact_face": "(100)", "contact_strains_percent": [2.1, 2.1], "area_angstrom2": 38.2, "formula": "Al18Ga16Ir18Sb14", "electron_barrier_eV": 1.01, "hole_barrier_eV": 0.56, "interface_energy_J_per_m2": 0.07, "rough_electron_barriers_at_the_semiconductors_upper_and_lower_faces_from_the_field_in_its_middle_eV": [0.91, 1.11], "depth_of_the_deepest_atom_whose_bonding_differs_from_the_bulks_angstrom": 4.6, "k_mesh": [4, 4, 1], "largest_force_eV_per_angstrom": 0.083, "relaxation_settled": true, "thickest_mixed_layer_angstrom": 1.5, "contact_atoms": 34, "contact_atoms_over_3.6_angstrom_from_the_semiconductors": 16, "structure_from_the_learned_potential": {"lattice_angstrom": [[4.37, 4.37, 0.0], [-4.37, 4.37, 0.0], [2.24, -1.605, 36.693]], "species": ["Ga", "Ga", "Ga", "Ga", "Ir", "Ir", "Ir", "Ir", "Al", "Al", "Ga", "Ga", "Ir", "Al", "Sb", "Sb", "Al", "Al", "Sb", "Sb", "Al", "Al", "Sb", "Sb", "Al", "Al", "Sb", "Sb", "Al", "Al", "Sb", "Sb", "Al", "Al", "Sb", "Sb", "Al", "Al", "Sb", "Sb", "Al", "Ir", "Ga", "Ga", "Al", "Al", "Ir", "Ir", "Ir", "Ir", "Ga", "Ga", "Ga", "Ga", "Ir", "Ir", "Ir", "Ir", "Ga", "Ga", "Ga", "Ga", "Ir", "Ir", "Ir", "Ir"], "cartesian_positions_angstrom": [[2.16, 4.459, -16.146], [-2.21, 4.283, -16.145], [0.07, 6.556, -16.12], [-0.121, 2.185, -16.118], [2.162, 2.19, -14.821], [-0.024, 4.374, -14.738], [4.346, 4.374, -14.737], [2.163, 6.557, -13.85], [2.158, 4.203, -13.206], [-2.213, 4.54, -13.207], [0.125, 2.18, -13.094], [-0.166, 6.55, -13.091], [2.166, 2.187, -11.802], [-2.18, 2.19, -11.388], [2.184, 4.215, -10.06], [-2.186, 4.533, -10.058], [-0.002, 8.74, -8.495], [-0.002, 4.37, -8.494], [-0.012, 2.185, -6.96], [0.013, 6.556, -6.958], [-2.185, 2.185, -5.408], [2.185, 2.185, -5.408], [-2.185, 4.37, -3.863], [2.185, 4.37, -3.863], [0.0, 0.0, -2.318], [0.0, 4.37, -2.318], [0.0, 2.185, -0.772], [0.0, 6.555, -0.772], [2.185, 6.555, 0.772], [2.185, 2.185, 0.772], [-2.185, 4.37, 2.318], [2.185, 4.37, 2.318], [0.0, 0.0, 3.863], [0.0, 4.37, 3.863], [0.0, 2.185, 5.408], [0.0, 6.555, 5.408], [-2.264, 2.147, 6.962], [2.26, 2.123, 6.947], [2.282, 4.34, 8.495], [-2.291, 4.364, 8.55], [-0.006, 2.824, 8.968], [-0.026, 0.643, 10.176], [-0.004, 7.197, 11.456], [2.221, 4.963, 11.512], [-2.254, 4.936, 11.546], [0.012, 2.661, 11.673], [0.009, 4.992, 12.709], [2.2, 2.778, 13.076], [-2.168, 2.805, 13.083], [0.022, 0.571, 13.131], [-2.123, 4.961, 14.528], [2.174, 4.956, 14.531], [0.023, 2.8, 14.532], [0.024, 7.094, 14.538], [0.03, 0.575, 16.025], [-2.158, 2.759, 16.064], [2.218, 2.764, 16.063], [0.031, 4.948, 16.006], [0.029, 2.772, 17.53], [-2.145, 4.948, 17.535], [2.206, 4.948, 17.539], [0.029, 7.124, 17.536], [0.03, 0.581, 19.01], [-2.156, 2.764, 18.996], [2.214, 2.762, 18.996], [0.029, 4.947, 19.011]]}, "structure_relaxed_in_r2scan": {"lattice_angstrom": [[4.37, 4.37, 0.0], [-4.37, 4.37, 0.0], [2.214, -1.617, 36.252]], "species": ["Ga", "Ga", "Ga", "Ga", "Ir", "Ir", "Ir", "Ir", "Al", "Al", "Ga", "Ga", "Ir", "Al", "Sb", "Sb", "Al", "Al", "Sb", "Sb", "Al", "Al", "Sb", "Sb", "Al", "Al", "Sb", "Sb", "Al", "Al", "Sb", "Sb", "Al", "Al", "Sb", "Sb", "Al", "Al", "Sb", "Sb", "Al", "Ir", "Ga", "Ga", "Al", "Al", "Ir", "Ir", "Ir", "Ir", "Ga", "Ga", "Ga", "Ga", "Ir", "Ir", "Ir", "Ir", "Ga", "Ga", "Ga", "Ga", "Ir", "Ir", "Ir", "Ir"], "cartesian_positions_angstrom": [[2.165, 4.39, -15.888], [-2.205, 4.348, -15.887], [0.015, 6.555, -15.83], [-0.055, 2.185, -15.831], [2.165, 2.186, -14.553], [-0.02, 4.37, -14.438], [4.349, 4.371, -14.437], [2.159, 6.556, -14.004], [2.166, 4.216, -13.007], [-2.204, 4.525, -13.008], [0.053, 2.184, -12.766], [-0.079, 6.557, -12.758], [2.171, 2.185, -11.642], [-2.145, 2.185, -11.319], [2.185, 4.242, -10.0], [-2.185, 4.499, -10.001], [0.0, 8.74, -8.473], [0.0, 4.372, -8.473], [-0.0, 2.186, -6.941], [0.001, 6.556, -6.939], [-2.185, 2.185, -5.408], [2.185, 2.185, -5.408], [-2.185, 4.37, -3.863], [2.185, 4.37, -3.863], [0.0, 0.0, -2.318], [0.0, 4.37, -2.318], [0.0, 2.185, -0.772], [0.0, 6.555, -0.772], [2.185, 6.555, 0.772], [2.185, 2.185, 0.772], [-2.185, 4.37, 2.318], [2.185, 4.37, 2.318], [0.0, 0.0, 3.863], [0.0, 4.37, 3.863], [0.0, 2.185, 5.408], [0.0, 6.555, 5.408], [-2.268, 2.158, 6.955], [2.264, 2.139, 6.94], [2.244, 4.353, 8.476], [-2.262, 4.376, 8.528], [-0.008, 2.89, 8.987], [-0.024, 0.63, 10.154], [-0.022, 7.178, 11.377], [2.208, 4.956, 11.427], [-2.256, 4.926, 11.487], [0.003, 2.642, 11.63], [0.019, 4.971, 12.682], [2.191, 2.747, 12.983], [-2.166, 2.789, 12.992], [0.001, 0.545, 13.081], [-2.16, 4.944, 14.439], [2.171, 4.941, 14.442], [0.008, 2.77, 14.45], [0.01, 7.093, 14.444], [0.005, 0.562, 15.992], [-2.173, 2.753, 15.956], [2.188, 2.749, 15.951], [0.008, 4.939, 15.83], [0.009, 2.752, 17.414], [-2.178, 4.937, 17.423], [2.194, 4.938, 17.423], [0.009, 7.121, 17.41], [0.009, 0.567, 19.004], [-2.174, 2.755, 18.87], [2.194, 2.753, 18.867], [0.012, 4.939, 18.81]]}}, {"contact_face": "(110)", "contact_strains_percent": [2.1, -3.7], "area_angstrom2": 76.4, "formula": "Al38Ga41Ir41Sb32", "electron_barrier_eV": 1.01, "hole_barrier_eV": 0.56, "interface_energy_J_per_m2": 0.19, "rough_electron_barriers_at_the_semiconductors_upper_and_lower_faces_from_the_field_in_its_middle_eV": [1.34, 0.69], "k_mesh": [4, 4, 1], "largest_force_eV_per_angstrom": 0.049, "relaxation_settled": true, "thickest_mixed_layer_angstrom": 0.3, "contact_atoms": 82, "contact_atoms_over_3.6_angstrom_from_the_semiconductors": 53, "structure_from_the_learned_potential": {"lattice_angstrom": [[8.74, 0.0, 0.0], [0.0, 8.74, 0.0], [-4.308, 0.314, 42.283]], "species": ["Ga", "Ga", "Ga", "Ga", "Ga", "Ga", "Ir", "Ir", "Ir", "Ir", "Ir", "Ir", "Al", "Ir", "Ir", "Ir", "Ir", "Ir", "Ga", "Ga", "Ga", "Ga", "Ga", "Ga", "Al", "Al", "Al", "Al", "Sb", "Sb", "Sb", "Sb", "Al", "Al", "Al", "Al", "Sb", "Sb", "Sb", "Sb", "Al", "Al", "Al", "Al", "Sb", "Sb", "Sb", "Sb", "Al", "Al", "Al", "Al", "Sb", "Sb", "Sb", "Sb", "Al", "Al", "Al", "Al", "Sb", "Sb", "Sb", "Sb", "Al", "Al", "Al", "Al", "Sb", "Sb", "Sb", "Sb", "Al", "Al", "Al", "Al", "Sb", "Sb", "Sb", "Sb", "Al", "Al", "Al", "Al", "Sb", "Sb", "Sb", "Sb", "Al", "Al", "Al", "Al", "Ga", "Ir", "Ir", "Al", "Ga", "Ga", "Ga", "Ga", "Ir", "Ir", "Ir", "Ir", "Ir", "Ir", "Ir", "Ir", "Ir", "Ir", "Ga", "Ga", "Ga", "Ga", "Ga", "Ga", "Ir", "Ga", "Ir", "Ga", "Ir", "Ga", "Ir", "Ga", "Ir", "Ga", "Ir", "Ga", "Ir", "Ga", "Ir", "Ga", "Ir", "Ga", "Ir", "Ga", "Ir", "Ga", "Ir", "Ga", "Ir", "Ga", "Ir", "Ga", "Ir", "Ga", "Ir", "Ga", "Ir", "Ga", "Ir", "Ga"], "cartesian_positions_angstrom": [[2.173, 5.577, -16.324], [2.174, 2.546, -16.324], [6.542, 8.42, -16.143], [6.542, 5.472, -16.114], [6.542, 2.627, -16.101], [2.174, 8.425, -16.024], [4.325, 6.966, -16.147], [0.023, 6.966, -16.145], [4.308, 1.138, -16.147], [0.041, 1.137, -16.146], [0.112, 4.057, -16.038], [4.239, 4.058, -16.041], [2.178, 4.081, -14.193], [6.549, 1.107, -14.012], [6.544, 4.012, -13.946], [6.544, 6.989, -13.995], [2.173, 6.642, -13.928], [2.177, 1.525, -13.92], [4.282, 8.421, -13.881], [0.066, 8.419, -13.881], [8.625, 2.525, -13.885], [4.468, 2.522, -13.883], [4.492, 5.58, -13.834], [8.597, 5.579, -13.833], [6.554, 2.343, -11.87], [6.547, 6.786, -11.625], [2.176, 1.954, -11.586], [2.175, 6.486, -11.572], [6.553, 4.477, -10.158], [6.555, 0.21, -10.059], [2.184, 4.238, -10.104], [2.184, 8.618, -9.925], [4.387, 4.36, -8.545], [8.719, 4.361, -8.545], [4.416, 0.01, -8.455], [8.691, 0.01, -8.454], [4.378, 6.533, -6.97], [4.373, 2.208, -6.954], [-0.006, 6.533, -6.969], [-0.002, 2.208, -6.954], [6.555, 2.185, -5.408], [6.555, 6.555, -5.408], [2.185, 2.185, -5.408], [2.185, 6.555, -5.408], [6.555, 4.37, -3.863], [6.555, 0.0, -3.863], [2.185, 4.37, -3.863], [2.185, 0.0, -3.863], [0.0, 0.0, -2.318], [0.0, 4.37, -2.318], [4.37, 0.0, -2.318], [4.37, 4.37, -2.318], [0.0, 2.185, -0.772], [0.0, 6.555, -0.772], [4.37, 2.185, -0.772], [4.37, 6.555, -0.772], [2.185, 6.555, 0.772], [2.185, 2.185, 0.772], [6.555, 6.555, 0.772], [6.555, 2.185, 0.772], [2.185, 0.0, 2.318], [2.185, 4.37, 2.318], [6.555, 0.0, 2.318], [6.555, 4.37, 2.318], [4.37, 4.37, 3.863], [4.37, 0.0, 3.863], [0.0, 4.37, 3.863], [0.0, 0.0, 3.863], [4.37, 6.555, 5.408], [4.37, 2.185, 5.408], [0.0, 6.555, 5.408], [0.0, 2.185, 5.408], [6.554, 2.15, 6.962], [6.554, 6.586, 6.962], [2.184, 2.15, 6.961], [2.184, 6.587, 6.961], [2.186, 4.368, 8.433], [6.554, 4.368, 8.436], [2.184, -0.002, 8.575], [6.554, 8.738, 8.576], [8.74, 4.365, 9.965], [4.367, 4.366, 9.97], [8.739, 8.736, 10.168], [4.366, 8.736, 10.167], [0.004, 6.46, 11.591], [0.002, 2.269, 11.593], [4.369, 6.463, 11.594], [4.367, 2.268, 11.595], [6.555, 2.627, 13.203], [2.18, 2.627, 13.214], [6.557, 6.115, 13.203], [2.183, 6.115, 13.214], [4.369, 0.001, 15.115], [6.543, 4.374, 15.095], [2.169, 4.374, 15.106], [0.002, 0.001, 15.255], [8.738, 2.882, 15.274], [8.74, 5.862, 15.276], [4.364, 2.905, 15.284], [4.365, 5.837, 15.287], [6.548, 1.461, 15.405], [2.191, 1.458, 15.414], [2.193, 7.287, 15.414], [6.548, 7.283, 15.404], [0.014, 4.37, 17.503], [4.371, 4.37, 17.513], [0.011, 1.451, 17.544], [0.012, 7.289, 17.546], [4.377, 1.457, 17.567], [4.378, 7.284, 17.568], [2.195, 5.802, 17.443], [6.564, 5.797, 17.421], [6.564, 2.946, 17.421], [2.195, 2.94, 17.443], [2.206, 0.001, 17.516], [6.555, 0.001, 17.491], [2.196, 7.276, 19.689], [4.385, 5.829, 19.649], [6.581, 7.276, 19.65], [0.024, 5.823, 19.646], [2.195, 1.465, 19.689], [4.382, 0.002, 19.67], [6.581, 1.467, 19.648], [0.025, 0.002, 19.665], [2.205, 4.37, 19.681], [4.385, 2.912, 19.649], [6.574, 4.37, 19.633], [0.024, 2.918, 19.646], [0.044, 7.281, 21.825], [2.212, 5.817, 21.827], [4.38, 7.282, 21.823], [6.583, 5.838, 21.77], [0.044, 1.46, 21.828], [2.211, 0.003, 21.835], [4.379, 1.459, 21.826], [6.582, 0.002, 21.747], [0.014, 4.37, 21.796], [2.212, 2.922, 21.829], [4.412, 4.37, 21.796], [6.583, 2.905, 21.772], [6.59, 7.304, 23.874], [0.052, 5.808, 24.0], [2.223, 7.278, 23.995], [4.394, 5.807, 24.002], [6.59, 1.439, 23.875], [0.03, -0.001, 23.996], [2.223, 1.462, 24.01], [4.412, -0.001, 23.998], [6.591, 4.372, 23.876], [0.053, 2.936, 24.006], [2.226, 4.37, 23.977], [4.393, 2.936, 24.007]]}, "structure_relaxed_in_r2scan": {"lattice_angstrom": [[8.74, 0.0, 0.0], [0.0, 8.74, 0.0], [-4.325, 0.33, 42.263]], "species": ["Ga", "Ga", "Ga", "Ga", "Ga", "Ga", "Ir", "Ir", "Ir", "Ir", "Ir", "Ir", "Al", "Ir", "Ir", "Ir", "Ir", "Ir", "Ga", "Ga", "Ga", "Ga", "Ga", "Ga", "Al", "Al", "Al", "Al", "Sb", "Sb", "Sb", "Sb", "Al", "Al", "Al", "Al", "Sb", "Sb", "Sb", "Sb", "Al", "Al", "Al", "Al", "Sb", "Sb", "Sb", "Sb", "Al", "Al", "Al", "Al", "Sb", "Sb", "Sb", "Sb", "Al", "Al", "Al", "Al", "Sb", "Sb", "Sb", "Sb", "Al", "Al", "Al", "Al", "Sb", "Sb", "Sb", "Sb", "Al", "Al", "Al", "Al", "Sb", "Sb", "Sb", "Sb", "Al", "Al", "Al", "Al", "Sb", "Sb", "Sb", "Sb", "Al", "Al", "Al", "Al", "Ga", "Ir", "Ir", "Al", "Ga", "Ga", "Ga", "Ga", "Ir", "Ir", "Ir", "Ir", "Ir", "Ir", "Ir", "Ir", "Ir", "Ir", "Ga", "Ga", "Ga", "Ga", "Ga", "Ga", "Ir", "Ga", "Ir", "Ga", "Ir", "Ga", "Ir", "Ga", "Ir", "Ga", "Ir", "Ga", "Ir", "Ga", "Ir", "Ga", "Ir", "Ga", "Ir", "Ga", "Ir", "Ga", "Ir", "Ga", "Ir", "Ga", "Ir", "Ga", "Ir", "Ga", "Ir", "Ga", "Ir", "Ga", "Ir", "Ga"], "cartesian_positions_angstrom": [[2.171, 5.564, -16.298], [2.171, 2.534, -16.304], [6.541, 8.399, -16.169], [6.541, 5.478, -16.145], [6.541, 2.597, -16.154], [2.171, 8.412, -15.986], [4.329, 6.957, -16.154], [0.014, 6.957, -16.155], [4.305, 1.125, -16.175], [0.036, 1.125, -16.176], [0.107, 4.045, -16.139], [4.237, 4.046, -16.145], [2.181, 4.074, -14.19], [6.545, 1.091, -14.07], [6.55, 3.988, -14.026], [6.546, 6.98, -13.983], [2.179, 6.666, -13.891], [2.179, 1.487, -13.902], [4.289, 8.419, -13.877], [0.065, 8.418, -13.881], [8.626, 2.527, -13.92], [4.469, 2.532, -13.92], [4.5, 5.547, -13.872], [8.596, 5.551, -13.874], [6.55, 2.381, -11.965], [6.549, 6.78, -11.621], [2.179, 1.981, -11.593], [2.18, 6.499, -11.55], [6.552, 4.453, -10.164], [6.554, 0.238, -10.095], [2.181, 4.251, -10.084], [2.183, 8.647, -9.923], [4.404, 4.365, -8.532], [8.7, 4.365, -8.531], [4.435, 0.01, -8.46], [8.672, 0.01, -8.458], [4.377, 6.54, -6.966], [4.373, 2.204, -6.955], [-0.007, 6.54, -6.965], [-0.004, 2.204, -6.954], [6.555, 2.185, -5.408], [6.555, 6.555, -5.408], [2.185, 2.185, -5.408], [2.185, 6.555, -5.408], [6.555, 4.37, -3.863], [6.555, 0.0, -3.863], [2.185, 4.37, -3.863], [2.185, 0.0, -3.863], [0.0, 0.0, -2.318], [0.0, 4.37, -2.318], [4.37, 0.0, -2.318], [4.37, 4.37, -2.318], [0.0, 2.185, -0.772], [0.0, 6.555, -0.772], [4.37, 2.185, -0.772], [4.37, 6.555, -0.772], [2.185, 6.555, 0.772], [2.185, 2.185, 0.772], [6.555, 6.555, 0.772], [6.555, 2.185, 0.772], [2.185, 0.0, 2.318], [2.185, 4.37, 2.318], [6.555, 0.0, 2.318], [6.555, 4.37, 2.318], [4.37, 4.37, 3.863], [4.37, 0.0, 3.863], [0.0, 4.37, 3.863], [0.0, 0.0, 3.863], [4.37, 6.555, 5.408], [4.37, 2.185, 5.408], [0.0, 6.555, 5.408], [0.0, 2.185, 5.408], [6.556, 2.16, 6.97], [6.556, 6.584, 6.97], [2.186, 2.16, 6.97], [2.186, 6.584, 6.97], [2.193, 4.372, 8.454], [6.56, 4.372, 8.454], [2.192, 0.002, 8.584], [6.561, 8.742, 8.584], [8.748, 4.373, 9.981], [4.377, 4.373, 9.986], [8.747, 8.744, 10.174], [4.377, 8.744, 10.176], [0.013, 6.464, 11.629], [0.013, 2.284, 11.63], [4.382, 6.465, 11.633], [4.382, 2.282, 11.635], [6.571, 2.66, 13.222], [2.196, 2.66, 13.225], [6.571, 6.091, 13.221], [2.196, 6.092, 13.224], [4.388, 0.006, 15.06], [6.577, 4.377, 15.144], [2.186, 4.377, 15.146], [0.021, 0.006, 15.233], [8.758, 2.878, 15.255], [8.757, 5.876, 15.251], [4.385, 2.906, 15.273], [4.386, 5.846, 15.269], [6.565, 1.46, 15.381], [2.215, 1.46, 15.384], [2.215, 7.294, 15.38], [6.565, 7.294, 15.376], [0.022, 4.377, 17.496], [4.387, 4.378, 17.501], [0.022, 1.454, 17.539], [0.022, 7.299, 17.534], [4.389, 1.459, 17.567], [4.389, 7.295, 17.562], [2.206, 5.829, 17.415], [6.573, 5.826, 17.406], [6.573, 2.929, 17.409], [2.206, 2.925, 17.418], [2.216, 0.006, 17.49], [6.565, 0.006, 17.48], [2.199, 7.28, 19.676], [4.39, 5.841, 19.618], [6.587, 7.281, 19.655], [0.024, 5.836, 19.615], [2.199, 1.473, 19.675], [4.386, 0.005, 19.645], [6.587, 1.473, 19.656], [0.029, 0.005, 19.636], [2.206, 4.376, 19.618], [4.39, 2.913, 19.62], [6.576, 4.376, 19.608], [0.024, 2.917, 19.616], [0.03, 7.286, 21.802], [2.208, 5.822, 21.781], [4.388, 7.286, 21.799], [6.579, 5.838, 21.758], [0.034, 1.463, 21.797], [2.208, 0.005, 21.796], [4.384, 1.463, 21.794], [6.58, 0.005, 21.743], [0.02, 4.375, 21.748], [2.208, 2.925, 21.782], [4.393, 4.375, 21.746], [6.579, 2.914, 21.757], [6.58, 7.307, 23.886], [0.034, 5.82, 23.951], [2.21, 7.282, 23.947], [4.385, 5.819, 23.953], [6.58, 1.444, 23.864], [0.02, 0.003, 23.963], [2.209, 1.462, 23.953], [4.401, 0.003, 23.964], [6.576, 4.376, 23.85], [0.032, 2.928, 23.946], [2.209, 4.37, 23.919], [4.386, 2.928, 23.948]]}}, {"contact_face": "(100)", "contact_strains_percent": [-3.7, -3.7], "area_angstrom2": 76.4, "formula": "Al32Ga41Ir38Sb33", "electron_barrier_eV": 1.26, "hole_barrier_eV": 0.31, "interface_energy_J_per_m2": 0.42, "k_mesh": [4, 4, 1], "largest_force_eV_per_angstrom": 0.096, "relaxation_settled": true, "thickest_mixed_layer_angstrom": 1.5, "contact_atoms": 79, "contact_atoms_over_3.6_angstrom_from_the_semiconductors": 50, "structure_from_the_learned_potential": {"lattice_angstrom": [[8.74, 0.0, 0.0], [0.0, 8.74, 0.0], [-2.789, -0.346, 39.558]], "species": ["Ga", "Ga", "Ga", "Ga", "Ga", "Ga", "Ga", "Ga", "Ga", "Ir", "Ir", "Ir", "Ir", "Ir", "Ir", "Ir", "Ir", "Ir", "Al", "Al", "Ga", "Ga", "Al", "Ga", "Al", "Ga", "Ga", "Ir", "Sb", "Sb", "Sb", "Sb", "Al", "Al", "Al", "Al", "Sb", "Sb", "Sb", "Sb", "Al", "Al", "Al", "Al", "Sb", "Sb", "Sb", "Sb", "Al", "Al", "Al", "Al", "Sb", "Sb", "Sb", "Sb", "Al", "Al", "Al", "Al", "Sb", "Sb", "Sb", "Sb", "Al", "Al", "Al", "Al", "Sb", "Sb", "Sb", "Sb", "Al", "Al", "Al", "Al", "Sb", "Sb", "Sb", "Sb", "Al", "Al", "Al", "Sb", "Al", "Sb", "Sb", "Sb", "Sb", "Ir", "Ga", "Ga", "Ga", "Ga", "Ga", "Ga", "Ga", "Ga", "Ga", "Ir", "Ir", "Ir", "Ir", "Ir", "Ir", "Ir", "Ir", "Ir", "Ga", "Ga", "Ga", "Ga", "Ga", "Ga", "Ga", "Ga", "Ga", "Ir", "Ir", "Ir", "Ir", "Ir", "Ir", "Ir", "Ir", "Ir", "Ga", "Ga", "Ga", "Ga", "Ga", "Ga", "Ga", "Ga", "Ga", "Ir", "Ir", "Ir", "Ir", "Ir", "Ir", "Ir", "Ir", "Ir"], "cartesian_positions_angstrom": [[8.477, 2.996, -15.658], [8.481, 5.937, -15.678], [5.47, 5.936, -15.648], [5.481, 2.993, -15.61], [8.484, 0.14, -15.622], [2.637, 5.928, -15.599], [5.462, 0.137, -15.58], [2.619, 2.988, -15.544], [2.637, 0.155, -15.547], [6.985, 4.467, -14.193], [6.974, 7.398, -14.147], [6.972, 1.573, -13.99], [1.205, 7.398, -14.003], [1.176, 4.469, -13.946], [4.077, 4.463, -13.864], [4.058, 7.4, -13.833], [1.152, 1.563, -13.779], [4.08, 1.584, -13.672], [8.355, 3.09, -12.562], [5.617, 5.914, -12.548], [8.491, 5.918, -12.503], [8.425, 0.052, -12.409], [5.604, 0.055, -12.378], [5.646, 3.083, -12.328], [2.598, 0.059, -12.34], [2.612, 5.919, -12.307], [2.575, 3.002, -12.223], [7.085, 7.217, -11.044], [6.706, 4.642, -10.087], [2.315, 4.45, -10.024], [2.098, 0.344, -9.806], [6.336, 0.823, -9.806], [8.523, 7.989, -9.12], [4.492, 4.411, -8.486], [0.094, 4.145, -8.39], [4.254, 8.811, -8.376], [4.386, 6.582, -6.939], [4.368, 2.28, -6.878], [-0.002, 6.421, -6.963], [-0.008, 1.88, -7.018], [6.555, 2.185, -5.408], [6.555, 6.555, -5.408], [2.185, 2.185, -5.408], [2.185, 6.555, -5.408], [6.555, 4.37, -3.863], [6.555, 0.0, -3.863], [2.185, 4.37, -3.863], [2.185, 0.0, -3.863], [0.0, 0.0, -2.318], [0.0, 4.37, -2.318], [4.37, 0.0, -2.318], [4.37, 4.37, -2.318], [0.0, 2.185, -0.772], [0.0, 6.555, -0.772], [4.37, 2.185, -0.772], [4.37, 6.555, -0.772], [2.185, 6.555, 0.772], [2.185, 2.185, 0.772], [6.555, 6.555, 0.772], [6.555, 2.185, 0.772], [2.185, 0.0, 2.318], [2.185, 4.37, 2.318], [6.555, 0.0, 2.318], [6.555, 4.37, 2.318], [4.37, 4.37, 3.863], [4.37, 0.0, 3.863], [0.0, 4.37, 3.863], [0.0, 0.0, 3.863], [4.37, 6.555, 5.408], [4.37, 2.185, 5.408], [0.0, 6.555, 5.408], [0.0, 2.185, 5.408], [6.538, 2.145, 6.977], [6.53, 6.601, 6.991], [2.2, 2.174, 6.921], [2.2, 6.58, 6.951], [2.451, 0.024, 8.436], [6.591, 4.365, 8.482], [2.248, 4.35, 8.489], [6.287, 0.022, 8.61], [0.054, 8.689, 9.48], [0.049, 4.235, 9.99], [4.433, 4.236, 10.034], [0.143, 6.61, 11.229], [6.488, 0.348, 11.411], [8.707, 2.013, 11.446], [2.598, 8.326, 11.66], [4.541, 6.214, 11.845], [4.438, 2.24, 11.866], [6.89, 7.177, 12.918], [8.546, 2.609, 14.064], [2.849, 2.643, 14.123], [2.907, 5.656, 14.148], [8.514, 5.682, 14.149], [5.646, 2.701, 14.251], [8.491, 8.5, 14.289], [2.731, 8.464, 14.328], [5.629, 5.606, 14.409], [5.578, 8.547, 14.423], [1.301, 4.161, 15.34], [1.261, 1.252, 15.676], [7.156, 4.11, 15.728], [1.274, 7.024, 15.826], [4.191, 4.129, 15.87], [7.109, 1.274, 15.857], [4.165, 1.238, 15.866], [4.149, 7.046, 16.021], [7.098, 7.043, 15.992], [8.604, 5.525, 17.419], [2.682, 2.706, 17.43], [8.616, 2.722, 17.408], [8.603, 8.536, 17.449], [2.688, 5.543, 17.474], [5.65, 2.701, 17.498], [5.646, 5.549, 17.524], [2.698, 8.53, 17.508], [5.64, 8.536, 17.529], [1.276, 4.131, 19.075], [1.273, 1.241, 19.055], [1.273, 7.037, 19.083], [7.13, 4.129, 19.08], [7.122, 1.238, 19.07], [7.126, 7.044, 19.058], [4.178, 4.13, 19.12], [4.181, 1.234, 19.106], [4.182, 7.048, 19.164], [2.711, 5.597, 20.732], [2.714, 2.668, 20.72], [2.709, 8.514, 20.714], [8.571, 5.592, 20.707], [8.569, 2.671, 20.709], [8.571, 8.514, 20.683], [5.668, 5.593, 20.708], [5.666, 2.67, 20.705], [5.665, 8.514, 20.697], [1.263, 4.12, 22.352], [1.264, 1.22, 22.368], [1.262, 7.064, 22.356], [7.127, 4.126, 22.328], [7.125, 1.216, 22.34], [7.124, 7.058, 22.293], [4.191, 4.127, 22.268], [4.186, 1.214, 22.322], [4.187, 7.064, 22.328]]}, "structure_relaxed_in_r2scan": {"lattice_angstrom": [[8.74, 0.0, 0.0], [0.0, 8.74, 0.0], [-2.798, -0.354, 39.488]], "species": ["Ga", "Ga", "Ga", "Ga", "Ga", "Ga", "Ga", "Ga", "Ga", "Ir", "Ir", "Ir", "Ir", "Ir", "Ir", "Ir", "Ir", "Ir", "Al", "Al", "Ga", "Ga", "Al", "Ga", "Al", "Ga", "Ga", "Ir", "Sb", "Sb", "Sb", "Sb", "Al", "Al", "Al", "Al", "Sb", "Sb", "Sb", "Sb", "Al", "Al", "Al", "Al", "Sb", "Sb", "Sb", "Sb", "Al", "Al", "Al", "Al", "Sb", "Sb", "Sb", "Sb", "Al", "Al", "Al", "Al", "Sb", "Sb", "Sb", "Sb", "Al", "Al", "Al", "Al", "Sb", "Sb", "Sb", "Sb", "Al", "Al", "Al", "Al", "Sb", "Sb", "Sb", "Sb", "Al", "Al", "Al", "Sb", "Al", "Sb", "Sb", "Sb", "Sb", "Ir", "Ga", "Ga", "Ga", "Ga", "Ga", "Ga", "Ga", "Ga", "Ga", "Ir", "Ir", "Ir", "Ir", "Ir", "Ir", "Ir", "Ir", "Ir", "Ga", "Ga", "Ga", "Ga", "Ga", "Ga", "Ga", "Ga", "Ga", "Ir", "Ir", "Ir", "Ir", "Ir", "Ir", "Ir", "Ir", "Ir", "Ga", "Ga", "Ga", "Ga", "Ga", "Ga", "Ga", "Ga", "Ga", "Ir", "Ir", "Ir", "Ir", "Ir", "Ir", "Ir", "Ir", "Ir"], "cartesian_positions_angstrom": [[8.479, 3.007, -15.642], [8.485, 5.945, -15.681], [5.505, 5.947, -15.633], [5.51, 3.003, -15.579], [8.49, 0.145, -15.615], [2.646, 5.937, -15.575], [5.496, 0.147, -15.56], [2.637, 2.995, -15.512], [2.65, 0.164, -15.513], [6.999, 4.5, -14.196], [7.005, 7.408, -14.156], [6.989, 1.572, -14.008], [1.205, 7.395, -14.023], [1.184, 4.483, -13.982], [4.095, 4.484, -13.87], [4.094, 7.405, -13.858], [1.167, 1.571, -13.786], [4.109, 1.607, -13.665], [8.367, 3.093, -12.599], [5.629, 5.931, -12.551], [8.512, 5.914, -12.495], [8.445, 0.057, -12.417], [5.629, 0.069, -12.403], [5.681, 3.095, -12.305], [2.621, 0.047, -12.373], [2.633, 5.957, -12.316], [2.584, 3.022, -12.243], [7.098, 7.225, -11.052], [6.665, 4.678, -10.082], [2.314, 4.476, -10.065], [2.113, 0.336, -9.855], [6.296, 0.805, -9.85], [8.512, 8.118, -9.026], [4.469, 4.406, -8.477], [0.084, 4.139, -8.437], [4.248, 8.781, -8.36], [4.379, 6.565, -6.926], [4.362, 2.258, -6.888], [-0.005, 6.411, -6.981], [-0.018, 1.871, -7.035], [6.555, 2.185, -5.408], [6.555, 6.555, -5.408], [2.185, 2.185, -5.408], [2.185, 6.555, -5.408], [6.555, 4.37, -3.863], [6.555, 0.0, -3.863], [2.185, 4.37, -3.863], [2.185, 0.0, -3.863], [0.0, 0.0, -2.318], [0.0, 4.37, -2.318], [4.37, 0.0, -2.318], [4.37, 4.37, -2.318], [0.0, 2.185, -0.772], [0.0, 6.555, -0.772], [4.37, 2.185, -0.772], [4.37, 6.555, -0.772], [2.185, 6.555, 0.772], [2.185, 2.185, 0.772], [6.555, 6.555, 0.772], [6.555, 2.185, 0.772], [2.185, 0.0, 2.318], [2.185, 4.37, 2.318], [6.555, 0.0, 2.318], [6.555, 4.37, 2.318], [4.37, 4.37, 3.863], [4.37, 0.0, 3.863], [0.0, 4.37, 3.863], [0.0, 0.0, 3.863], [4.37, 6.555, 5.408], [4.37, 2.185, 5.408], [0.0, 6.555, 5.408], [0.0, 2.185, 5.408], [6.545, 2.167, 6.974], [6.535, 6.6, 6.985], [2.196, 2.155, 6.912], [2.192, 6.58, 6.953], [2.481, 0.022, 8.439], [6.58, 4.38, 8.495], [2.234, 4.331, 8.48], [6.323, 0.033, 8.603], [0.083, 8.695, 9.489], [0.046, 4.257, 10.001], [4.41, 4.244, 10.04], [0.151, 6.631, 11.258], [6.423, 0.318, 11.416], [8.587, 2.034, 11.473], [2.594, 8.313, 11.701], [4.52, 6.199, 11.89], [4.466, 2.272, 11.917], [6.891, 7.18, 12.961], [8.541, 2.596, 14.097], [2.862, 2.616, 14.164], [2.911, 5.66, 14.174], [8.51, 5.669, 14.152], [5.649, 2.702, 14.3], [8.498, 8.482, 14.316], [2.758, 8.445, 14.357], [5.628, 5.614, 14.441], [5.576, 8.554, 14.438], [1.313, 4.153, 15.329], [1.268, 1.236, 15.7], [7.155, 4.119, 15.764], [1.275, 7.016, 15.833], [4.207, 4.128, 15.922], [7.106, 1.267, 15.882], [4.181, 1.23, 15.936], [4.176, 7.04, 16.067], [7.11, 7.042, 16.044], [8.625, 5.539, 17.43], [2.671, 2.715, 17.423], [8.634, 2.724, 17.393], [8.616, 8.524, 17.456], [2.679, 5.551, 17.473], [5.663, 2.701, 17.503], [5.657, 5.562, 17.546], [2.689, 8.515, 17.503], [5.656, 8.522, 17.552], [1.28, 4.137, 19.089], [1.28, 1.244, 19.041], [1.288, 7.044, 19.1], [7.142, 4.131, 19.05], [7.129, 1.238, 19.059], [7.133, 7.046, 19.088], [4.181, 4.133, 19.085], [4.187, 1.229, 19.098], [4.19, 7.053, 19.184], [2.708, 5.592, 20.715], [2.714, 2.669, 20.691], [2.704, 8.52, 20.702], [8.585, 5.586, 20.703], [8.578, 2.672, 20.696], [8.588, 8.522, 20.678], [5.676, 5.579, 20.677], [5.676, 2.674, 20.669], [5.676, 8.526, 20.675], [1.275, 4.119, 22.353], [1.276, 1.223, 22.356], [1.273, 7.064, 22.364], [7.127, 4.122, 22.292], [7.126, 1.218, 22.313], [7.123, 7.058, 22.245], [4.194, 4.127, 22.199], [4.194, 1.216, 22.268], [4.198, 7.062, 22.264]]}}], "notes_on_the_results": {"notes": ["in 1 of its 3 cells the two crystals have mixed, so the interface isn't abrupt: the barrier there is that of the mixed layer found, and not of the contact's own crystal and face, and the interface energy includes the heat of that reaction, as far as this thin cell and short search let it go", "the search could add or remove atoms at the chemical potentials given, as if from a reservoir, and the interface energy includes what that gained; had the two crystals been their only source, with pure elements left over, the same cells would give 0.48 J/m², or less if those elements reacted in turn"]}, "run_times": ["structure search with the learned potential PET-MAD, 4 runs (66 to 152 atoms): 325 to 714 s each on 16 vCPUs (Intel Xeon).", "r²SCAN relaxation in our DFT code, 3 runs (66 to 152 atoms): 93 to 317 s each on 16 vCPUs (AMD EPYC, Intel Xeon).", "r²SCAN single point in our DFT code (66 atoms): 178 s on 16 vCPUs (Intel Xeon).", "r²SCAN single point in our DFT code (152 atoms): 509 s on 60 vCPUs (AMD EPYC).", "r²SCAN single point in our DFT code (144 atoms): 320 s on 16 vCPUs (Intel Xeon)."]}